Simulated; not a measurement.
{"formula": "Co2CrTi3(PO4)6", "space_group": "R3", "property": "band gap and magnetic moments under pressure", "method": {"name": "r²SCAN+U (U = 2.3 eV on Co, 1 eV on Cr and 1.4 eV on Ti), from cells of slightly less and more volume with the shape and atoms relaxed, at 0 K", "program": "dft", "known_error": "In our tests of r²SCAN on nine mostly stiff crystals without moments, the gap's dE/d ln V was on average 1.0 eV from the measured one and its dE/dP 7 meV per GPa, though a soft crystal's error per GPa can be many times that, and those tests say nothing of a magnet's slopes."}, "notes": ["The remaining notes are on the crystal's structure and ground state.", "In our tests on oxides, the gap in r²SCAN with a U missed measured ones by 0.5 eV on average, and was about as often too wide as too narrow.", "r²SCAN+U can choose the wrong magnetic order, or give one to a crystal that really has none."], "caution": "Some of these results are doubtful; see the notes after them.", "structure": {"cell": {"a": 8.566, "c": 20.526}, "sites": [["Co", "3a", 0, 0, -0.0006], ["Co", "3a", 0, 0, 0.4983], ["Cr", "3a", 0, 0, 0.6389], ["Ti", "3a", 0, 0, 0.1448], ["Ti", "3a", 0, 0, 0.3572], ["Ti", "3a", 0, 0, 0.8538], ["P", "9b", 0.0038, 0.2938, 0.7473], ["P", "9b", 0.0009, 0.703, 0.2504], ["O", "9b", 0.017, 0.1956, 0.8082], ["O", "9b", 0.004, 0.1975, 0.6862], ["O", "9b", 0.0032, 0.7994, 0.312], ["O", "9b", 0.0231, 0.1912, 0.4247], ["O", "9b", 0.0117, 0.8334, 0.9215], ["O", "9b", 0.1477, 0.6754, 0.8569], ["O", "9b", 0.1698, 0.4869, 0.7431], ["O", "9b", 0.1694, 0.6854, 0.24]], "relaxed_in": "r²SCAN+U (U = 2.3 eV on Co, 1 eV on Cr and 1.4 eV on Ti)", "starting_structure": "a calculated one from the Materials Project"}, "values": {"gap_slope_with_pressure_meV_per_GPa": null, "gap_slope_with_log_volume_eV": null, "least_direct_gap_slope_with_log_volume_eV": null, "log_moment_slope_with_log_volume": 0.03, "hydrostatic_bulk_modulus_GPa": 143}, "ground_state": {"method": "r²SCAN+U", "program": "dft", "energy_above_hull_meV_per_atom": 11, "band_gap_eV": 0.64, "magnetic_order": "ferromagnetic", "kind_of_order_is_decided_in_this_method": false}, "notes_on_the_results": {"notes": ["With 2% less and more volume (steps of 0.02 in ln V), and the shape and atoms relaxed, in the same magnetic order, the pressure changes by +2.98 and −2.75 GPa, which is a bulk modulus of 143 GPa. Each 1% of volume changes a by 0.28% and c by 0.45%.", "The r²SCAN+U gap changes by −10 meV when squeezed and by +25 meV when stretched. Those make no single slope. The squeezed side alone gives a dE/d ln V of 0.51 eV and the stretched side 1.25, and neither counts as a result.", "The least direct gap changes by −10 meV when squeezed and by +25 meV when stretched. Those make no single slope. The squeezed side alone gives a dE/d ln V of 0.51 eV and the stretched side 1.25, and neither counts as a result.", "The integral of the spin density's size, which is 0.29 μB per atom, changes by −0.06% when squeezed and by +0.05% when stretched, so d ln m/d ln V is 0.03. The net moment doesn't change.", "The remaining notes are on the crystal's structure and ground state.", "The lowest calculated mixture of competing phases rests on the fitted energy of Co, with which that metal's compounds are usually off by 0.1 eV for each of its atoms, and seldom by over 0.3. Alloys and other metal-rich compounds of Co are left out in r²SCAN+U, and one of them might lower the mixture.", "The magnetic order is undecided, since the lowest states are too close to rank with confidence."]}, "run_times": {"this_property": ["r²SCAN+U relaxation in a fixed cell, 9 runs (36 atoms, 108 k-points, spin-polarised): from 4.0 min (2 steps) to 20 min (8 steps) on 16 vCPUs (AMD EPYC), summing to 2.2 h.", "r²SCAN+U single point with band energies, 3 runs (36 atoms, 108 k-points, bands at 50 k-points, spin-polarised): 2.1 to 4.1 min each on 16 vCPUs (AMD EPYC), summing to 10 min.", "Together these used 37 vCPU-hours."]}}